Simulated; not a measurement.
{"formula": "GaAlN2", "space_group": "Pmc2_1", "property": "phonon spectrum", "method": {"name": "harmonic phonons by finite displacements in r²SCAN", "program": "The DFT code for the forces and phonopy 4.13 for the interpolation, with our own scripts for the force constants and sums", "known_error": "In our tests of r²SCAN on insulators without moments, the highest optical frequency at Γ, without any longitudinal shift, was typically 1.3% from the measured one (91 crystals) and the entropy at 298 K 1.2% (62), with nine in ten within about 6 and 4%, but one soft polar mode was 30% too low."}, "notes": ["The force constants are from frozen waves at 10 distinct wavevectors, on a superlattice that is at least 10 Å across.", "The LO–TO splitting is from Born charges and ε∞ found by perturbation theory with r²SCAN.", "The optical frequencies at Γ are without the shift of the longitudinal modes.", "The sums over the modes are given whether or not the crystal survives to each temperature, and leave out anharmonicity and thermal expansion.", "An instability between the calculated wavevectors could be missed, as could a weak one to a uniform strain.", "The Debye temperature is that of a Debye spectrum with the same mean frequency, and can lie far from the usual one, which rests on the sound waves.", "The dispersion's lines are in the reciprocal axes of the conventional cell, and run from Γ up to the wave that doubles the primitive cell. A point with * is interpolated, which is least sure for the lowest branches, and can make a real mode imaginary. At ζ = 0 the longitudinal modes have their shift for that direction.", "Wavevectors q are in the reciprocal axes of the conventional cell.", "The remaining notes are on the crystal's structure and ground state.", "The gap in r²SCAN is typically 20 to 30% too narrow, by our tests."], "values": {"has_imaginary_modes": false, "highest_frequency_cm-1": 848, "optical_frequencies_at_gamma_cm-1": [147, 174, 219, 228, 266, 315, 397, 431, 471, 567, 581, 588, 597, 616, 647, 669, 678, 680, 712, 724, 732], "highest_longitudinal_frequency_at_gamma_cm-1": 848, "frequencies_at_zone_boundary_cm-1": {"q = (0, 1/2, 0)": [123, 128, 130, 150, 217, 240, 241, 256, 328, 339, 404, 444, 568, 580, 589, 619, 655, 663, 669, 679, 710, 719, 763, 836], "q = (0, 0, 1/2)": [129, 129, 131, 131, 203, 203, 247, 247, 315, 315, 456, 456, 577, 577, 608, 608, 653, 653, 674, 674, 715, 715, 791, 791], "q = (1/2, 1/2, 0)": [153, 188, 190, 215, 244, 255, 305, 364, 414, 434, 468, 475, 578, 596, 629, 631, 643, 651, 678, 691, 702, 713, 723, 741], "q = (0, 1/2, 1/2)": [159, 159, 184, 184, 234, 234, 241, 241, 322, 322, 412, 412, 578, 578, 610, 610, 656, 656, 673, 673, 757, 757, 778, 778], "q = (1/2, 0, 1/2)": [171, 171, 222, 222, 236, 236, 329, 329, 429, 429, 479, 479, 581, 581, 643, 643, 660, 660, 689, 689, 702, 702, 736, 736], "q = (1/2, 1/2, 1/2)": [174, 174, 203, 203, 216, 216, 289, 289, 457, 457, 492, 492, 593, 593, 634, 634, 651, 651, 682, 682, 704, 704, 728, 728], "q = (1/2, 0, 0)": [182, 200, 238, 247, 260, 270, 302, 340, 403, 432, 434, 476, 581, 615, 629, 648, 669, 670, 672, 672, 690, 715, 729, 750]}, "dispersion_cm-1": {"(ζ, 0, 0)": {"ζ = 0": [0, 0, 0, 147, 174, 219, 228, 269, 315, 397, 431, 471, 567, 581, 597, 616, 635, 647, 669, 678, 712, 724, 732, 841], "ζ = 1/8*": [62, 69, 113, 173, 185, 223, 273, 297, 316, 390, 427, 463, 584, 588, 601, 617, 643, 644, 677, 681, 707, 722, 728, 835], "ζ = 1/4*": [120, 133, 198, 211, 216, 233, 308, 343, 361, 388, 418, 449, 586, 600, 622, 630, 648, 653, 680, 692, 695, 719, 721, 815], "ζ = 3/8*": [165, 181, 229, 239, 252, 255, 303, 345, 402, 419, 429, 452, 584, 609, 628, 643, 661, 664, 679, 683, 693, 711, 719, 781], "ζ = 1/2": [182, 200, 238, 247, 260, 270, 302, 340, 403, 432, 434, 476, 581, 615, 629, 648, 669, 670, 672, 672, 690, 715, 729, 750]}, "(0, ζ, 0)": {"ζ = 0": [0, 0, 0, 147, 174, 219, 228, 266, 315, 402, 431, 472, 567, 581, 588, 615, 616, 669, 678, 680, 704, 721, 732, 848], "ζ = 1/8*": [34, 38, 70, 148, 184, 213, 229, 265, 319, 393, 429, 468, 567, 581, 588, 615, 622, 669, 674, 679, 708, 720, 736, 847], "ζ = 1/4*": [71, 73, 134, 147, 195, 210, 233, 263, 326, 372, 420, 459, 567, 581, 588, 617, 634, 669, 669, 679, 712, 719, 747, 843], "ζ = 3/8*": [103, 106, 140, 170, 191, 233, 238, 259, 334, 345, 409, 449, 568, 580, 589, 618, 647, 666, 669, 679, 711, 719, 758, 839], "ζ = 1/2": [123, 128, 130, 150, 217, 240, 241, 256, 328, 339, 404, 444, 568, 580, 589, 619, 655, 663, 669, 679, 710, 719, 763, 836]}, "(0, 0, ζ)": {"ζ = 0": [0, 0, 0, 147, 174, 219, 228, 266, 321, 397, 432, 471, 567, 588, 597, 612, 647, 669, 669, 680, 712, 720, 724, 835], "ζ = 1/8*": [38, 38, 77, 149, 171, 214, 229, 265, 311, 398, 437, 464, 567, 587, 597, 613, 647, 667, 669, 679, 713, 719, 730, 832], "ζ = 1/4*": [73, 74, 146, 149, 164, 204, 232, 262, 291, 391, 447, 454, 570, 585, 599, 612, 648, 663, 670, 677, 715, 717, 747, 824], "ζ = 3/8*": [105, 106, 144, 149, 196, 199, 239, 256, 283, 360, 454, 454, 573, 582, 603, 611, 650, 658, 672, 676, 715, 716, 769, 810], "ζ = 1/2": [129, 129, 131, 131, 203, 203, 247, 247, 315, 315, 456, 456, 577, 577, 608, 608, 653, 653, 674, 674, 715, 715, 791, 791]}}, "density_of_states": {"bin_width_cm-1": 50, "percent_of_modes": [0, 1, 3, 10, 11, 4, 7, 3, 9, 3, 0, 8, 11, 15, 10, 4, 2]}, "mean_frequency_cm-1": 476, "mean_frequency_by_element_cm-1": {"Ga": 243, "Al": 436, "N": 612}, "debye_temperature_of_the_mean_frequency_K": 913, "widest_gap_cm-1": 75, "branch_groups": [{"branches": 12, "range_cm-1": [0, 492], "kinetic_energy_percent": {"Ga": 47, "Al": 37, "N": 16}}, {"branches": 12, "range_cm-1": [567, 848], "kinetic_energy_percent": {"N": 84, "Al": 13}}], "zero_point_energy_meV_per_atom": 88.5, "vibrational_free_energy_meV_per_atom": {"50 K": 88, "100 K": 88, "200 K": 83, "298 K": 73, "600 K": 10, "1000 K": -127}, "vibrational_entropy_J_per_K_mol_atoms": {"50 K": 0.3, "100 K": 2.1, "200 K": 7.4, "298 K": 12.9, "600 K": 26.5, "1000 K": 38.3}, "isochoric_heat_capacity_J_per_K_mol_atoms": {"50 K": 1.1, "100 K": 4.6, "200 K": 11.3, "298 K": 16.2, "600 K": 22.0, "1000 K": 23.8}, "isochoric_specific_heat_at_298_K_J_per_g_K": 0.519, "mean_on_site_force_constant_N_per_m": {"Ga": 306, "Al": 348, "N": 328}, "rms_displacement_along_one_axis_at_298_K_Å": {"Ga": 0.056, "Al": 0.056, "N": 0.06}, "rms_displacement_along_one_axis_at_0_K_Å": {"Ga": 0.035, "Al": 0.042, "N": 0.048}, "rms_displacement_by_axis_at_298_K_Å": {"Ga": {"a": 0.056, "b": 0.056, "c": 0.057}, "Al": {"a": 0.056, "b": 0.056, "c": 0.058}, "N": {"a": 0.06, "b": 0.059, "c": 0.06}}}, "structure": {"cell": {"a": 3.145, "b": 5.438, "c": 5.093}, "sites": [["Ga", "2a", 0, 0.1683, 0], ["Al", "2b", 0.5, 0.3342, 0.4995], ["N", "2a", 0, 0.1734, 0.385], ["N", "2b", 0.5, 0.3404, 0.8712]], "relaxed_in": "r²SCAN", "starting_structure": "an ordered model of a disordered alloy, made by putting other elements into a structure from the Materials Project or the Crystallography Open Database and relaxing it with the learned potential PET-OMat"}, "ground_state": {"method": "r²SCAN", "program": "dft", "energy_above_hull_meV_per_atom": 3, "magnetic_order": "none"}, "notes_on_the_results": {"notes": ["The zone's boundary is listed only where a wave doubles the cell. The softest mode there has 67% of its kinetic energy on Ga, 17% on N and 16% on Al, and moves the atoms mostly along a. Ga moves furthest."]}, "run_times": {"this_property": ["r²SCAN single point, 65 runs: from 6 s (8 atoms, 128 k-points) to 16 s (16 atoms, 64 k-points) on 4 vCPUs (AMD EPYC), summing to 12 min.", "r²SCAN single point, 24 runs (32 atoms, 32 k-points): 7 to 11 s each on 16 vCPUs, summing to 3.8 min.", "r²SCAN DFPT permittivity and Born charges with their ground state (8 atoms, 108 k-points, further k-points of its own for the field's response): 13 s on 4 vCPUs (AMD EPYC).", "phonopy, phonon spectrum and thermal properties from given force constants (8 atoms): 1 s on 4 vCPUs (AMD EPYC).", "phonopy, phonon density of states from given force constants (8 atoms): 1 s on 4 vCPUs (Intel Xeon).", "phonopy, phonon dispersion from given force constants (8 atoms): 1 s on 4 vCPUs (Intel Xeon).", "Together these used 1.8 vCPU-hours."]}}